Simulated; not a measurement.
{"reaction": "[Sb(OMe)3]2 → 2 Sb(OMe)3", "what": "Splitting the dimer of trimethoxoantimony, in the gas", "ligands": {"OMe": "methoxo"}, "about": "Each species is calculated as one uncharged molecule in vacuum, in its lowest form found, whatever its form in a real solid, liquid or vapour. Molecules are chosen to fill series, and some have never been made.", "series": ["Splitting the dimer of M(OMe)3, in the gas", "Splitting the dimer of SbZ3, in the gas"], "method": {"program": "The DFT code, in Gaussian basis sets, with all electrons and scalar relativity (X2C).", "structures": "Shapes, conformers and spins were searched with the learned potential OrbMol-v2. The lowest few of each spin were then relaxed in PBE0-D3(BJ), which also gave the harmonic vibrations. That used x2c-TZVPPall on C and H, and the energies' basis on other atoms.", "energies": "Single points on those structures, each with a search for lower electronic states, in x2c-TZVPPall (quadruple zeta from K on) with added diffuse functions, and with no counterpoise correction. Open shells are unrestricted, and so is a singlet where that lowers it. Each species has the spin that is lowest in ωB97M-V, which is the main method. ωB97M(2) is a double hybrid.", "CCSD(T)": "On restricted Hartree–Fock orbitals, in x2c-TZVPPall, plus MP2's change on going to x2c-QZVPPall with added diffuse functions. Hf to Hg instead have cc-pwCVTZ-PP and cc-pwCVQZ-PP, with core potentials. The valence is correlated, with any shells just under it, and the rest is frozen. It isn't extrapolated to a complete basis.", "thermal_terms": "An ideal gas at 1 bar, of rigid rotors with PBE0-D3(BJ)'s unscaled harmonic vibrations. The entropy of modes under about 100 cm⁻¹ is damped by Grimme's formula. Only one conformer counts, so entropies and free energies of floppy molecules are rough. All the methods share these terms, and the spin–orbit shift.", "charges_and_bond_orders": "Intrinsic charges and spin populations come from the DFT code's own form of intrinsic atomic orbitals, and bond orders are Wiberg–Mayer indices in similar orbitals.", "spin_orbit_coupling": "Its shift is that of self-consistent two-component PBE0, in a triple-zeta basis with spin–orbit core potentials on heavy atoms. A light degenerate radical has its first-order lowering instead, and a free F, Cl or Br atom has its hydride's shift plus that lowering (an atom's from the DFT code's built-in PBE atom)."}, "check_against_measurements": "This reaction counts as unchecked, as the check had too few cases like it. On 20 measured enthalpies of splitting dimers (halides of Li, Na, K, Al, Ga, In, Sn and Fe, and Al2Me6), ωB97M-V is off by a mean of 5 kJ/mol (3.1%), and passes the marks that were set beforehand.", "check_of_the_search": "Of 139 random reactions that were searched again, with 2.5 times the effort and other random starts, 0 of 263 species and 2 of 32 saddles came out over 4 kJ/mol lower. The largest fall in a barrier was 41 kJ/mol (13%). The reaction enthalpies moved by a mean of 0.1 kJ/mol (0.04%). That leaves out 1 whose repeat hadn't ended.", "products_less_reactants": {"enthalpy_at_298_K_kJ_per_mol": {"ωB97M-V": 64.4, "PBE0-D3(BJ)": 58.3, "r²SCAN-D4": 60.2, "ωB97M(2)": 60.6, "CCSD(T)": 63.1}, "agreement": "The 5 values agree on its sign. They span 6 kJ/mol, or 9% of ωB97M-V's.", "its_parts_kJ_per_mol": {"ωB97M-V electronic energy": 69.7, "spin–orbit shift": -0.3, "PBE0-D3(BJ) zero-point energy": -4.6, "heating to 298 K": -0.4}, "PBE0-D3(BJ)_entropy_at_298_K_J_per_mol_K": 214, "ωB97M-V_Gibbs_energy_at_1_bar_kJ_per_mol": {"298 K": 1, "500 K": -44, "700 K": -87}, "D3(BJ)_dispersion's_part_of_PBE0's_value_kJ_per_mol": 31.8}, "ceilings_on_the_rate": {"method": "A rough ceiling, as no path was searched: the equilibrium constant, times the rate at which the two products would rejoin if every collision of hard spheres 5 Å across did so, and at most kT/h. A barrier to rejoining, a change of spin or the need to line up makes the real rate lower, perhaps by powers of ten. It's the forward rate alone, in the high-pressure limit, so a small molecule at a reactor's pressure can be far slower, and a surface far faster. The rates aren't checked against measurements, and an error of 10 kJ/mol changes one 8-fold at 300 °C. The methods share their entropies, whose error can be tenfold too, and isn't in the spread.", "200 °C": "In every method it's at the cap that kT/h sets, 10^13.0 per s, so the energies don't limit it.", "300 °C": "In every method it's at the cap that kT/h sets, 10^13.1 per s, so the energies don't limit it.", "400 °C": "In every method it's at the cap that kT/h sets, 10^13.1 per s, so the energies don't limit it."}, "species": [{"species": "[Sb(OMe)3]2", "name": "trimethoxoantimony dimer", "formula": "C6H18O6Sb2", "spin": "singlet", "starts_relaxed": {"by the learned potential": 80, "by DFT, until clearly higher": 4}, "in_PBE0-D3(BJ)": {"bonds_to_the_centre": [{"ligand": "OMe", "count": 2, "distances_Å": {"Sb–O": 1.95}, "bond_order": 0.74, "relaxed_force_constant_N_per_m": 296, "ligand's_intrinsic_charge_e": -0.49}, {"ligand": "OMe", "count": 2, "distances_Å": {"Sb–O": 1.969}, "bond_order": 0.72, "relaxed_force_constant_N_per_m": 273, "ligand's_intrinsic_charge_e": -0.51}, {"ligand": "OMe", "count": 2, "binds": "bridging", "distances_Å": {"Sb–O": [2.013, 2.504]}, "sum_of_those_bonds'_orders": 0.79, "ligand's_intrinsic_charge_e": -0.46}], "angles_degrees": {"O–Sb–O": [67, 82, 92, 95, 97, 158]}, "distance_between_the_centres_Å": 3.774, "bond_order_between_the_centres": 0.0, "centre's_charge_e": {"intrinsic": 1.46, "Bader": 1.96}, "dipole_moment_D": 0.02, "highest_filled_level_eV": -7.21, "orbital_gap_eV": 6.41, "zero_point_energy_kJ_per_mol": 661.3, "entropy_at_298_K_J_per_mol_K": 674, "strongest_harmonic_infrared_bands_[cm⁻¹,km/mol]": [[489, 438], [1082, 276], [1098, 360], [1120, 435], [3003, 260]], "atoms_Å": "Sb 0.000 0.000 0.000; C -2.226 0.305 1.960; O -1.781 0.471 0.638; H -2.490 -0.739 2.169; H -3.124 0.914 2.092; H -1.484 0.620 2.700; C 0.318 2.711 1.230; O 0.753 1.803 0.249; H 0.581 2.380 2.242; H -0.765 2.862 1.192; H 0.807 3.672 1.052; C 1.919 -0.112 2.345; O 0.733 -0.623 1.768; H 2.667 -0.907 2.408; H 2.321 0.715 1.757; H 1.706 0.253 3.354; Sb -0.038 -2.924 2.386; C 2.191 -3.215 0.424; O 1.744 -3.390 1.744; H 2.479 -2.174 0.231; H 3.074 -3.842 0.281; H 1.440 -3.501 -0.319; C -0.355 -5.628 1.144; O -0.787 -4.728 2.133; H -0.618 -5.288 0.135; H 0.728 -5.782 1.180; H -0.847 -6.589 1.315; C -1.966 -2.806 0.050; O -0.775 -2.300 0.621; H -2.713 -2.010 -0.006; H -2.366 -3.635 0.638; H -1.760 -3.169 -0.961"}}, {"species": "Sb(OMe)3", "name": "trimethoxoantimony", "formula": "C3H9O3Sb", "spin": "singlet", "starts_relaxed": {"by the learned potential": 32, "by DFT, until clearly higher": 2}, "in_PBE0-D3(BJ)": {"bonds_to_the_centre": [{"ligand": "OMe", "count": 1, "distances_Å": {"Sb–O": 1.95}, "bond_order": 0.75, "relaxed_force_constant_N_per_m": 309, "ligand's_intrinsic_charge_e": -0.49}, {"ligand": "OMe", "count": 1, "distances_Å": {"Sb–O": 1.96}, "bond_order": 0.72, "relaxed_force_constant_N_per_m": 303, "ligand's_intrinsic_charge_e": -0.5}, {"ligand": "OMe", "count": 1, "distances_Å": {"Sb–O": 1.935}, "bond_order": 0.78, "relaxed_force_constant_N_per_m": 330, "ligand's_intrinsic_charge_e": -0.48}], "angles_degrees": {"O–Sb–O": [93, 96, 102]}, "centre's_charge_e": {"intrinsic": 1.46, "Bader": 1.92}, "dipole_moment_D": 1.25, "highest_filled_level_eV": -7.69, "orbital_gap_eV": 6.93, "zero_point_energy_kJ_per_mol": 328.3, "entropy_at_298_K_J_per_mol_K": 444, "strongest_harmonic_infrared_bands_[cm⁻¹,km/mol]": [[538, 104], [549, 95], [1085, 92], [1098, 297], [1117, 205]], "atoms_Å": "Sb 0.000 0.000 0.000; C -2.097 1.642 -1.315; O -1.116 1.570 -0.305; H -3.052 1.241 -0.960; H -1.807 1.095 -2.218; H -2.241 2.692 -1.580; C 1.195 0.663 -2.590; O 0.446 -0.299 -1.885; H 1.358 0.289 -3.603; H 0.671 1.623 -2.658; H 2.178 0.842 -2.137; C -2.090 -1.843 -1.085; O -1.305 -1.430 0.015; H -2.277 -2.914 -0.982; H -3.052 -1.322 -1.087; H -1.589 -1.668 -2.039"}}], "notes_on_the_results": {"remarks": ["The dimer is bridged by 2 OMe."]}, "run_times": ["search over shapes, conformers and spins, with the learned potential OrbMol-v2, 2 runs (16 to 32 atoms): 136 to 972 s each on 4 vCPUs (AMD EPYC).", "PBE0-D3(BJ) relaxations and vibrations, in the DFT code (32 atoms): 1,449 s on 16 vCPUs (AMD EPYC).", "single points in four functionals, with PBE0's charges and bond orders, in the DFT code (32 atoms): 315 s on 16 vCPUs (AMD EPYC).", "PBE0-D3(BJ) relaxations and vibrations, in the DFT code (16 atoms): 222 s on 8 vCPUs (AMD EPYC).", "single points in four functionals, with PBE0's charges and bond orders, in the DFT code (16 atoms): 112 s on 8 vCPUs (AMD EPYC).", "PBE0 single points without and with spin–orbit coupling, in the DFT code (32 atoms): 27 s on 16 vCPUs (AMD EPYC).", "CCSD(T) in a triple-zeta basis, and MP2 in a quadruple-zeta one, in the DFT code (32 atoms): 82 s on one H200.", "PBE0 single points without and with spin–orbit coupling, in the DFT code (16 atoms): 20 s on 4 vCPUs (AMD EPYC).", "CCSD(T) in a triple-zeta basis, and MP2 in a quadruple-zeta one, in the DFT code (16 atoms): 308 s on 16 vCPUs (AMD EPYC)."]}